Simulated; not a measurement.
{"formula": "MgPd14Ag", "space_group": "Amm2", "property": "relaxed structure and formation energy", "method": {"name": "r²SCAN", "program": "dft", "known_error": "On alloys and other crystals with few anions or none in our tests, it missed measured formation enthalpies by 0.05 eV per atom and volumes by 1.5% on average. Its competing phases and elements may have used any of our builds. Put on one zero, their energies agreed within 0.13 meV per atom in nine of ten, but about one magnetic run in fifty ended in another state."}, "notes": ["A learned potential took the relaxation's first steps, and DFT finished it. No distortion of lower symmetry was looked for, except any that an order of spins or orbitals brings, so the crystal may be unstable against one.", "The hull is built from a list of measured and predicted phases of these elements, in the same method. Most of those were relaxed by a learned potential and then loosely by DFT, which in a few left the potential's cell as it was.", "In our tests the cohesive energies of 22 transition metals missed by 0.4 eV per atom on average, and a compound carries its elements' errors in proportion.", "The states at the Fermi level are averaged over about 0.1 eV.", "A label such as Pd1 counts that element's sites, in the structure's order.", "The formation energy is relative to hcp Mg, fcc Pd (ferromagnetic in r²SCAN, unlike the real metal; the moments lower that metal by about 10 meV per Pd atom) and fcc Ag.", "Our list of phases has no other structure of this formula, so none was compared."], "caution": "Some of these results are doubtful; see the notes after them.", "structure": {"cell": {"a": 9.123, "b": 5.538, "c": 9.589}, "sites": [["Mg", "2a", 0, 0, 0], ["Pd", "2b", 0.5, 0, 0.1682], ["Pd", "2b", 0.5, 0, 0.6681], ["Pd", "4c", 0.2482, 0, 0.8341], ["Pd", "4c", 0.2504, 0, 0.3331], ["Pd", "4d", 0, 0.2492, 0.249], ["Pd", "4e", 0.5, 0.2498, 0.9179], ["Pd", "8f", 0.2502, 0.2487, 0.0838], ["Ag", "2a", 0, 0, 0.4992]], "relaxed_in": "r²SCAN", "before_relaxation": {"source": "a calculated one from the Alexandria database", "space_group": "Amm2", "cell": {"a": 9.229, "b": 5.577, "c": 9.674}, "sites": [["Mg", "2a", 0, 0, 0], ["Pd", "2b", 0.5, 0, 0.1694], ["Pd", "2b", 0.5, 0, 0.6694], ["Pd", "4c", 0.2482, 0, 0.835], ["Pd", "4c", 0.2502, 0, 0.334], ["Pd", "4d", 0, 0.2491, 0.2494], ["Pd", "4e", 0.5, 0.2498, 0.9192], ["Pd", "8f", 0.2503, 0.2488, 0.0848], ["Ag", "2a", 0, 0, 0.4998]]}}, "values": {"formation_energy_eV_per_atom": -0.114, "energy_above_hull_meV_per_atom": 27, "cohesive_energy_eV_per_atom": 3.99, "band_gap_eV": 0.0, "states_at_fermi_level_per_eV_per_atom": 1.05, "unenhanced_sommerfeld_coefficient_mJ_per_K2_per_mol_of_atoms": 2.47, "density_g_per_cm3": 11.12, "volume_Å3_per_atom": 15.14, "magnetic_order": "ferromagnetic", "kind_of_order_is_decided_in_this_method": false, "net_moment_μB_per_formula_unit": 3.94, "dimensions_of_bonding": 3, "is_polar": true, "nearest_neighbours_Å": {"Pd–Pd": 2.75, "Mg–Pd": 2.76, "Pd–Ag": 2.77}, "neighbours": {"Mg": "10 Pd (2 at 2.76, 2 at 2.77 and 6 at 2.78 Å) and 2 Ag at 2.77 Å [anticuboctahedron]", "Pd1, Pd2 and Pd6": "12 Pd at 2.77 to 2.80 Å [anticuboctahedron]", "Pd3": "11 Pd at 2.76 to 2.80 Å and 1 Mg at 2.77 Å [cuboctahedron]", "Pd4": "11 Pd at 2.76 to 2.79 Å and 1 Ag at 2.78 Å [cuboctahedron]", "Pd5": "2 Mg at 2.76 and 2.78 Å, 8 Pd (1 at 2.76, 5 at 2.78 and 2 at 2.79 Å) and 2 Ag at 2.77 Å [anticuboctahedron]", "Pd7": "10 Pd at 2.75 to 2.79 Å, 1 Mg at 2.78 Å and 1 Ag at 2.79 Å [cuboctahedron]", "Ag": "10 Pd (4 at 2.77, 2 at 2.78 and 4 at 2.79 Å) and 2 Mg at 2.77 Å [anticuboctahedron]"}, "lowest_mixture_of_other_formulas": [{"formula": "MgPd7", "space_group": "Fm-3m", "share_of_atoms": 0.5, "formation_energy_eV_per_atom": -0.263, "structure_is_by_analogy": true}, {"formula": "Pd", "share_of_atoms": 0.375}, {"formula": "PdAg", "space_group": "R-3m", "share_of_atoms": 0.125, "formation_energy_eV_per_atom": -0.076, "structure_is_from": "the Materials Project"}], "energy_above_that_mixture_meV_per_atom": 27}, "notes_on_the_results": {"notes": ["The magnetic order is undecided, since the lowest states are too close to rank with confidence. DFT often gives a metal weak moments that the real one lacks, so this one's may not be real."]}, "run_times": {"relaxation_and_ground_state": ["The learned potential PET-MAD, first guess at the structure, which DFT may not use (16 atoms): 11 s on 4 vCPUs (AMD EPYC).", "r²SCAN single point, 2 runs (16 atoms): 16 s (144 k-points, light settings) and 72 s (48 k-points, spin-polarised) on 4 vCPUs.", "r²SCAN single point, 15 runs: from 10 s (16 atoms, 144 k-points, spin-polarised, light settings) to 7.2 min (32 atoms, 480 k-points, spin-polarised) on 16 vCPUs, summing to 17 min.", "r²SCAN relaxation, 2 runs (16 atoms, 4 steps): 51 s (180 k-points, spin-polarised) and 2.0 min (960 k-points) on 16 vCPUs (Intel Xeon).", "r²SCAN single point with band energies (16 atoms, 960 k-points, bands at 154 k-points, spin-polarised): 94 s on 16 vCPUs (AMD EPYC).", "Together these used 5.9 vCPU-hours."]}}